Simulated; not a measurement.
{"formula": "MgAl6O10", "space_group": "Cm", "property": "electric field gradients and quadrupole couplings", "method": {"name": "r²SCAN", "program": "dft", "known_error": "In our tests on 74 crystals, 83 quadrupole couplings of various elements lay typically 10% from the measured ones, and within 25% four times in five, though small ones can be far off."}, "notes": ["The gradients are for atoms at rest. Vzz is the tensor's principal value of largest size. A coupling is the size of eQVzz/h, for the isotope's tabulated quadrupole moment Q (Stone, IAEA, INDC(NDS)-0833, 2021). A site's number counts its element's sites in the structure's order.", "The remaining notes are on the crystal's structure and ground state.", "The gap in r²SCAN is typically 20 to 30% too narrow, by our tests."], "caution": "Some of these results are doubtful; see the notes after them.", "values": {"sites": {"Mg1": {"Vzz_1e21_V_per_m2": 1.89, "asymmetry": 0.05, "isotope": "25Mg", "quadrupole_coupling_size_MHz": 9.12, "highest_NQR_line_MHz": 2.73}, "Mg2": {"Vzz_1e21_V_per_m2": -2.66, "asymmetry": 0.05, "isotope": "25Mg", "quadrupole_coupling_size_MHz": 12.8, "highest_NQR_line_MHz": 3.84}, "Mg3": {"Vzz_1e21_V_per_m2": 1.88, "asymmetry": 0.05, "isotope": "25Mg", "quadrupole_coupling_size_MHz": 9.07, "highest_NQR_line_MHz": 2.72}, "Mg4": {"Vzz_1e21_V_per_m2": -1.33, "asymmetry": 0.06, "isotope": "25Mg", "quadrupole_coupling_size_MHz": 6.41, "highest_NQR_line_MHz": 1.92}, "Al1": {"Vzz_1e21_V_per_m2": -2.04, "asymmetry": 0.38, "Vzz_axis": "along b", "isotope": "27Al", "quadrupole_coupling_size_MHz": 7.23, "highest_NQR_line_MHz": 2.11}, "Al2": {"Vzz_1e21_V_per_m2": -1.01, "asymmetry": 0.04, "Vzz_axis": "at 70° to its shortest bond (to O)", "isotope": "27Al", "quadrupole_coupling_size_MHz": 3.6, "highest_NQR_line_MHz": 1.08}, "Al3": {"Vzz_1e21_V_per_m2": -0.37, "asymmetry": 0.22, "Vzz_axis": "towards a neighbouring O", "isotope": "27Al", "quadrupole_coupling_size_MHz": 1.33, "highest_NQR_line_MHz": 0.395}, "Al4": {"Vzz_1e21_V_per_m2": -0.71, "asymmetry": 0.05, "Vzz_axis": "at 49° to its shortest bond (to O)", "isotope": "27Al", "quadrupole_coupling_size_MHz": 2.53, "highest_NQR_line_MHz": 0.758}, "Al5": {"Vzz_1e21_V_per_m2": 1.44, "asymmetry": 0.67, "Vzz_axis": "towards a neighbouring O", "isotope": "27Al", "quadrupole_coupling_size_MHz": 5.09, "highest_NQR_line_MHz": 1.42}, "Al6": {"Vzz_1e21_V_per_m2": 3.0, "asymmetry": 0.23, "Vzz_axis": "towards a neighbouring O", "isotope": "27Al", "quadrupole_coupling_size_MHz": 10.6, "highest_NQR_line_MHz": 3.16}, "Al7": {"Vzz_1e21_V_per_m2": 2.99, "asymmetry": 0.03, "Vzz_axis": "towards a neighbouring O", "isotope": "27Al", "quadrupole_coupling_size_MHz": 10.6, "highest_NQR_line_MHz": 3.18}, "Al8": {"Vzz_1e21_V_per_m2": 1.22, "asymmetry": 0.38, "Vzz_axis": "at 84° to its shortest bond (to O)", "isotope": "27Al", "quadrupole_coupling_size_MHz": 4.34, "highest_NQR_line_MHz": 1.27}, "Al9": {"Vzz_1e21_V_per_m2": -1.2, "asymmetry": 0.02, "Vzz_axis": "towards a neighbouring O", "isotope": "27Al", "quadrupole_coupling_size_MHz": 4.24, "highest_NQR_line_MHz": 1.27}, "Al10": {"Vzz_1e21_V_per_m2": 2.18, "asymmetry": 0.5, "Vzz_axis": "towards a neighbouring O", "isotope": "27Al", "quadrupole_coupling_size_MHz": 7.73, "highest_NQR_line_MHz": 2.22}, "Al11": {"Vzz_1e21_V_per_m2": 1.55, "asymmetry": 0.99, "isotope": "27Al", "quadrupole_coupling_size_MHz": 5.5, "highest_NQR_line_MHz": 1.46}, "Al12": {"Vzz_1e21_V_per_m2": -2.73, "asymmetry": 0.07, "Vzz_axis": "towards a neighbouring O", "isotope": "27Al", "quadrupole_coupling_size_MHz": 9.68, "highest_NQR_line_MHz": 2.9}, "Al13": {"Vzz_1e21_V_per_m2": 1.5, "asymmetry": 0.04, "Vzz_axis": "towards a neighbouring O", "isotope": "27Al", "quadrupole_coupling_size_MHz": 5.3, "highest_NQR_line_MHz": 1.59}, "Al14": {"Vzz_1e21_V_per_m2": 0.21, "asymmetry": 0.42, "Vzz_axis": "at 47° to its shortest bond (to O)", "isotope": "27Al", "quadrupole_coupling_size_MHz": 0.735, "highest_NQR_line_MHz": 0.213}, "Al15": {"Vzz_1e21_V_per_m2": -1.26, "asymmetry": 0.98, "isotope": "27Al", "quadrupole_coupling_size_MHz": 4.46, "highest_NQR_line_MHz": 1.18}, "Al16": {"Vzz_1e21_V_per_m2": -3.24, "asymmetry": 0.72, "Vzz_axis": "towards a neighbouring O", "isotope": "27Al", "quadrupole_coupling_size_MHz": 11.5, "highest_NQR_line_MHz": 3.19}, "Al17": {"Vzz_1e21_V_per_m2": 0.95, "asymmetry": 0.84, "Vzz_axis": "at 84° to its shortest bond (to O)", "isotope": "27Al", "quadrupole_coupling_size_MHz": 3.36, "highest_NQR_line_MHz": 0.912}, "Al18": {"Vzz_1e21_V_per_m2": -0.95, "asymmetry": 0.19, "Vzz_axis": "at 67° to its shortest bond (to O)", "isotope": "27Al", "quadrupole_coupling_size_MHz": 3.36, "highest_NQR_line_MHz": 1.0}, "Al19": {"Vzz_1e21_V_per_m2": 2.3, "asymmetry": 0.45, "Vzz_axis": "towards a neighbouring O", "isotope": "27Al", "quadrupole_coupling_size_MHz": 8.14, "highest_NQR_line_MHz": 2.35}, "O1": {"Vzz_1e21_V_per_m2": -1.97, "asymmetry": 0.37, "isotope": "17O", "quadrupole_coupling_size_MHz": 1.22, "highest_NQR_line_MHz": 0.357}, "O2": {"Vzz_1e21_V_per_m2": -5.72, "asymmetry": 0.31, "isotope": "17O", "quadrupole_coupling_size_MHz": 3.54, "highest_NQR_line_MHz": 1.04}, "O3": {"Vzz_1e21_V_per_m2": 2.53, "asymmetry": 0.03, "isotope": "17O", "quadrupole_coupling_size_MHz": 1.57, "highest_NQR_line_MHz": 0.469}, "O4": {"Vzz_1e21_V_per_m2": -1.76, "asymmetry": 0.73, "isotope": "17O", "quadrupole_coupling_size_MHz": 1.09, "highest_NQR_line_MHz": 0.301}, "O5": {"Vzz_1e21_V_per_m2": 3.51, "asymmetry": 0.22, "isotope": "17O", "quadrupole_coupling_size_MHz": 2.17, "highest_NQR_line_MHz": 0.646}, "O6": {"Vzz_1e21_V_per_m2": -1.29, "asymmetry": 0.09, "isotope": "17O", "quadrupole_coupling_size_MHz": 0.797, "highest_NQR_line_MHz": 0.239}, "O7": {"Vzz_1e21_V_per_m2": 2.03, "asymmetry": 0.18, "isotope": "17O", "quadrupole_coupling_size_MHz": 1.26, "highest_NQR_line_MHz": 0.375}, "O8": {"Vzz_1e21_V_per_m2": -6.11, "asymmetry": 0.39, "isotope": "17O", "quadrupole_coupling_size_MHz": 3.78, "highest_NQR_line_MHz": 1.1}, "O9": {"Vzz_1e21_V_per_m2": -1.69, "asymmetry": 0.06, "isotope": "17O", "quadrupole_coupling_size_MHz": 1.04, "highest_NQR_line_MHz": 0.313}, "O10": {"Vzz_1e21_V_per_m2": 2.12, "asymmetry": 0.15, "isotope": "17O", "quadrupole_coupling_size_MHz": 1.31, "highest_NQR_line_MHz": 0.392}, "O11": {"Vzz_1e21_V_per_m2": 3.61, "asymmetry": 0.02, "isotope": "17O", "quadrupole_coupling_size_MHz": 2.24, "highest_NQR_line_MHz": 0.671}, "O12": {"Vzz_1e21_V_per_m2": 3.57, "asymmetry": 0.24, "isotope": "17O", "quadrupole_coupling_size_MHz": 2.21, "highest_NQR_line_MHz": 0.656}, "O13": {"Vzz_1e21_V_per_m2": -5.87, "asymmetry": 0.34, "isotope": "17O", "quadrupole_coupling_size_MHz": 3.63, "highest_NQR_line_MHz": 1.07}, "O14": {"Vzz_1e21_V_per_m2": -1.21, "asymmetry": 0.05, "isotope": "17O", "quadrupole_coupling_size_MHz": 0.747, "highest_NQR_line_MHz": 0.224}, "O15": {"Vzz_1e21_V_per_m2": -7.24, "asymmetry": 0.57, "isotope": "17O", "quadrupole_coupling_size_MHz": 4.48, "highest_NQR_line_MHz": 1.27}, "O16": {"Vzz_1e21_V_per_m2": 3.25, "asymmetry": 0.3, "isotope": "17O", "quadrupole_coupling_size_MHz": 2.01, "highest_NQR_line_MHz": 0.593}, "O17": {"Vzz_1e21_V_per_m2": -1.47, "asymmetry": 0.42, "isotope": "17O", "quadrupole_coupling_size_MHz": 0.908, "highest_NQR_line_MHz": 0.264}, "O18": {"Vzz_1e21_V_per_m2": 1.66, "asymmetry": 0.08, "isotope": "17O", "quadrupole_coupling_size_MHz": 1.02, "highest_NQR_line_MHz": 0.307}, "O19": {"Vzz_1e21_V_per_m2": -0.94, "asymmetry": 0.16, "isotope": "17O", "quadrupole_coupling_size_MHz": 0.582, "highest_NQR_line_MHz": 0.174}, "O20": {"Vzz_1e21_V_per_m2": 3.97, "asymmetry": 0.34, "isotope": "17O", "quadrupole_coupling_size_MHz": 2.46, "highest_NQR_line_MHz": 0.721}, "O21": {"Vzz_1e21_V_per_m2": 3.35, "asymmetry": 0.27, "isotope": "17O", "quadrupole_coupling_size_MHz": 2.07, "highest_NQR_line_MHz": 0.612}, "O22": {"Vzz_1e21_V_per_m2": -6.44, "asymmetry": 0.58, "isotope": "17O", "quadrupole_coupling_size_MHz": 3.99, "highest_NQR_line_MHz": 1.13}, "O23": {"Vzz_1e21_V_per_m2": -6.15, "asymmetry": 0.42, "isotope": "17O", "quadrupole_coupling_size_MHz": 3.81, "highest_NQR_line_MHz": 1.11}, "O24": {"Vzz_1e21_V_per_m2": -1.32, "asymmetry": 0.85, "isotope": "17O", "quadrupole_coupling_size_MHz": 0.817, "highest_NQR_line_MHz": 0.221}, "O25": {"Vzz_1e21_V_per_m2": 4.21, "asymmetry": 0.56, "isotope": "17O", "quadrupole_coupling_size_MHz": 2.6, "highest_NQR_line_MHz": 0.741}, "O26": {"Vzz_1e21_V_per_m2": -1.62, "asymmetry": 0.02, "isotope": "17O", "quadrupole_coupling_size_MHz": 1.0, "highest_NQR_line_MHz": 0.3}, "O27": {"Vzz_1e21_V_per_m2": -6.65, "asymmetry": 0.51, "isotope": "17O", "quadrupole_coupling_size_MHz": 4.12, "highest_NQR_line_MHz": 1.18}, "O28": {"Vzz_1e21_V_per_m2": -1.94, "asymmetry": 0.44, "isotope": "17O", "quadrupole_coupling_size_MHz": 1.2, "highest_NQR_line_MHz": 0.348}, "O29": {"Vzz_1e21_V_per_m2": -1.69, "asymmetry": 0.81, "isotope": "17O", "quadrupole_coupling_size_MHz": 1.04, "highest_NQR_line_MHz": 0.285}, "O30": {"Vzz_1e21_V_per_m2": -5.93, "asymmetry": 0.36, "isotope": "17O", "quadrupole_coupling_size_MHz": 3.67, "highest_NQR_line_MHz": 1.08}}}, "structure": {"cell": {"a": 9.771, "b": 5.671, "c": 23.144, "beta": 98.2}, "sites": [["Mg", "2a", 0.002, 0, -0.0005], ["Mg", "2a", 0.0589, 0, 0.1564], ["Mg", "2a", 0.2465, 0, 0.7381], ["Mg", "2a", 0.6519, 0, 0.9483], ["Al", "2a", 0.1119, 0, 0.3705], ["Al", "2a", 0.1279, 0, 0.8706], ["Al", "2a", 0.1983, 0, 0.5992], ["Al", "2a", 0.327, 0, 0.9741], ["Al", "2a", 0.3267, 0, 0.4762], ["Al", "2a", 0.3969, 0, 0.2016], ["Al", "2a", 0.4546, 0, 0.3493], ["Al", "2a", 0.5302, 0, 0.0753], ["Al", "2a", 0.5982, 0, 0.7932], ["Al", "2a", 0.7201, 0, 0.6651], ["Al", "2a", 0.7368, 0, 0.1772], ["Al", "2a", 0.792, 0, 0.3972], ["Al", "2a", 0.8458, 0, 0.5413], ["Al", "2a", 0.922, 0, 0.7653], ["Al", "4b", 0.0717, 0.2561, 0.4767], ["Al", "4b", 0.176, 0.2486, 0.2755], ["Al", "4b", 0.2774, 0.2524, 0.0753], ["Al", "4b", 0.3735, 0.2454, 0.8706], ["Al", "4b", 0.4713, 0.2489, 0.6652], ["O", "2a", 0.0511, 0, 0.7164], ["O", "2a", 0.0917, 0, 0.2377], ["O", "2a", 0.1705, 0, 0.5205], ["O", "2a", 0.1967, 0, 0.025], ["O", "2a", 0.2706, 0, 0.3276], ["O", "2a", 0.2765, 0, 0.8258], ["O", "2a", 0.3768, 0, 0.1197], ["O", "2a", 0.375, 0, 0.6289], ["O", "2a", 0.4572, 0, 0.917], ["O", "2a", 0.4744, 0, 0.43], ["O", "2a", 0.5716, 0, 0.7161], ["O", "2a", 0.5837, 0, 0.2246], ["O", "2a", 0.6683, 0, 0.5169], ["O", "2a", 0.6812, 0, 0.0302], ["O", "2a", 0.7631, 0, 0.3213], ["O", "2a", 0.7832, 0, 0.8205], ["O", "2a", 0.8628, 0, 0.1202], ["O", "2a", 0.8729, 0, 0.6212], ["O", "2a", 0.9713, 0, 0.9097], ["O", "2a", 0.9821, 0, 0.4258], ["O", "4b", 0.0199, 0.2365, 0.8204], ["O", "4b", 0.0418, 0.2526, 0.3294], ["O", "4b", 0.1255, 0.2498, 0.6287], ["O", "4b", 0.1338, 0.2749, 0.1193], ["O", "4b", 0.2174, 0.23, 0.4275], ["O", "4b", 0.2326, 0.2238, 0.9171], ["O", "4b", 0.3094, 0.2512, 0.2208], ["O", "4b", 0.3323, 0.2821, 0.7165], ["O", "4b", 0.4183, 0.2208, 0.0248], ["O", "4b", 0.4215, 0.2467, 0.5168]], "relaxed_in": "r²SCAN", "starting_structure": "a calculated one from the Materials Project"}, "ground_state": {"method": "r²SCAN", "program": "dft", "energy_above_hull_meV_per_atom": 49, "magnetic_order": "none"}, "notes_on_the_results": {"notes": ["By Löwdin's projections, Al16's p orbital along the axis of Vzz holds 0.44 electrons, and the two across it 0.40 each on average; Al6's p orbital along the axis of Vzz holds 0.37 electrons, and the two across it 0.40 each on average; Al7's p orbital along the axis of Vzz holds 0.37 electrons, and the two across it 0.40 each on average. These counts move charge from anions to cations, so they compare only between sites with like neighbours, and to about 0.03 electron. In our tests an imbalance of under 0.2 electron followed the gradient poorly.", "Where the asymmetry is near 1, Vzz's sign and axis say little.", "The remaining notes are on the crystal's structure and ground state.", "Another structure of this formula, one from the Materials Project in space group Cm too but with its atoms arranged differently, lies 11 meV per atom below the crystal."]}, "run_times": {"this_property": ["r²SCAN single point with electric field gradients (68 atoms, 64 k-points): 37 s on 16 vCPUs (AMD EPYC).", "r²SCAN single point (68 atoms, 64 k-points): 66 s on 16 vCPUs (Intel Xeon).", "Together these used 27 vCPU-minutes."]}}